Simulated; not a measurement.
{"material": "amorphous SiO₂/largely crystalline HfO₂ with an oxide layer of 75% P and 25% In", "family": "dipole layers between amorphous silica and largely crystalline hafnia", "design": {"dopant": "P", "codopant": "In", "share": 25}, "added_cations_1e14_per_cm2": {"In": 1.81, "P": 5.44}, "method": "Learned potentials made this structure. NEP89 quenched the two films, and PET-MAD relaxed them, and then, with every mass set to 25 u, melted the middle of the stack at 5000 K, held it at 3200 K for 4.5 ps, cooled it to 1400 K in 9 ps and then to 100 K, and relaxed it. r²SCAN at 500 eV (PAW, Γ point, dipole correction) then relaxed it for up to 12 steps, towards 0.12 eV/Å. Atoms tagged 0 stayed where the potentials put them, and those tagged 2 moved as one body. The undoped stacks' and crystalline oxides' values were calculated beforehand in the DFT code, with the same PAW files. A threshold shift is the vacuum step of a blank, which is the same stack with a layer of HfO₂, less this stack's. In trials with P alone, no chain of bonds joined the silica to the hafnia in 3 of 16 cells. The shift of such a cell is that of two separate faces with the oxide between them, and not of a bonded gate stack.", "check_against_measurements": "This method missed its check: for six elements, differences between mean shifts were 0.32 V off, where 0.25 was allowed and predicting no change gives 0.44. That supports a large change's direction, and not its size. The other quantities are unchecked. No measured shift was compared for In. No measured shift was compared for P.", "limits": "There is no silicon channel, gate metal or fixed charge, and the layer was put at the interface by hand. The potentials have no explicit long-range electrostatics. PET-MAD's energies favour large dipoles more than r²SCAN's do, so it probably exaggerates differences between layers. The slab's free faces can set its gap. The melt's height is fixed by an assumed volume for each oxide, which the added thickness mostly repeats.", "note": "This is one small glass. Its step scatters from glass to glass by 0.6 to 1.2 V, depending on the layer, so only the mean of many is a prediction. A state's shares are as the DFT code divides it among the atoms, and another division would give other shares.", "zero_of_the_shifts": "The blank only adds HfO₂ to HfO₂, which should shift nothing, yet its vacuum step lies 0.26 ± 0.05 V from that of the stack with no layer, for an unknown cause. So the zero of these shifts is unsure by about that much, and those from the blank were mostly more negative than the measured ones.", "threshold_shift_of_all_cells_V": {"mean": -0.354, "standard_error": 0.098, "cells": 124, "mean_from_the_stack_with_no_layer": -0.081}, "r2SCAN": {"vacuum_step_hafnia_less_silica_eV": -1.61, "slab_gap_eV": 3.878, "highest_filled_state_shares": {"Si": 0.0, "O": 0.95, "Hf": 0.05, "P": 0.0, "In": 0.0}, "lowest_empty_state_shares": {"Si": 0.0, "O": 0.39, "Hf": 0.6, "P": 0.0, "In": 0.01}, "threshold_shift_V": -0.006, "largest_force_left_eV_per_angstrom": 0.086, "dopants": {"In": {"effective_coordination_number": 4.3, "oxygen_bond_angstrom": 2.078, "share_of_its_oxygens_on_Si": 0.12, "share_of_its_oxygens_on_Hf": 0.5}, "P": {"effective_coordination_number": 3.94, "oxygen_bond_angstrom": 1.532, "share_of_its_oxygens_on_Si": 0.09, "share_of_its_oxygens_on_Hf": 0.74}}, "Si_O_Si_bridges": 46, "oxygens_on_one_Si": 4, "O_O_bonds": 0}, "structure_from_the_learned_potentials": {"cell_angstrom": [10.5, 10.5, 30.0], "elements": "Si O Si O O O O O O Si O O O O Si Si O Si O Si O O O O Si O Si Si O O Si O O Si Si Si O O O Si O Si O O O Si Si Si Si O O O O O O O O O O O Si Si O O Si O O Si O O O O Hf O O O O O O O O O O O Hf Hf Hf O Hf O O O O O Hf Hf O O Hf O Hf O O O Hf O O O O Hf Hf O O Hf O O O O Hf Hf O O Hf Hf O O Hf O O Hf O O O Hf Hf O O O Hf O Hf O Hf O O O O P O O O O P O P P In O O O O O P O In O O P O O", "tags": "11101010110010101110000110000110000010011010110111100110111000100001110011112122211211121222111221212222121122212221211121121112211112211221222211111111111111111111111111", "positions_angstrom": [[5.501, 10.134, 11.092], [0.056, 0.574, 10.236], [2.93, 9.223, 11.689], [9.895, 1.526, 6.196], [6.927, 2.794, 12.348], [2.95, 8.216, 5.474], [4.011, 10.438, 11.664], [3.954, 6.67, 8.899], [9.654, 3.376, 11.977], [0.162, 0.051, 11.785], [7.539, 0.433, 5.428], [5.524, 9.154, 5.399], [0.861, 6.872, 12.076], [8.316, 4.594, 7.84], [7.995, 9.229, 11.489], [4.426, 3.384, 8.722], [2.262, 2.4, 15.093], [7.207, 4.494, 8.977], [1.43, 2.607, 10.593], [0.412, 2.685, 6.739], [1.203, 8.597, 7.386], [1.874, 0.763, 8.364], [1.94, 2.366, 6.323], [7.122, 5.837, 9.88], [8.17, 6.12, 11.077], [10.326, 4.081, 6.174], [7.068, 9.426, 5.87], [8.041, 10.284, 8.469], [0.317, 2.795, 8.368], [5.381, 8.904, 10.009], [0.646, 2.754, 12.014], [9.375, 7.399, 7.42], [2.1, 6.208, 6.969], [9.219, 7.242, 5.802], [4.06, 9.236, 6.129], [2.875, 1.327, 7.174], [0.432, 1.324, 12.736], [3.12, 4.274, 8.394], [8.546, 5.795, 5.477], [8.253, 3.702, 12.778], [6.594, 9.652, 12.193], [1.636, 7.568, 6.196], [8.103, 7.643, 11.545], [5.764, 4.244, 8.369], [7.463, 3.225, 9.953], [6.268, 2.569, 10.848], [8.265, 1.59, 6.305], [4.147, 8.261, 9.162], [0.449, 6.685, 10.531], [4.791, 3.126, 10.329], [7.903, 9.83, 9.987], [0.289, 7.352, 5.269], [3.415, 0.221, 6.13], [9.619, 5.761, 10.474], [2.902, 8.588, 10.193], [9.588, 9.929, 8.133], [7.869, 5.227, 12.385], [6.068, 1.011, 10.492], [9.285, 9.852, 12.198], [7.849, 1.303, 7.884], [10.303, 8.498, 8.183], [2.657, 5.803, 8.443], [1.542, 5.948, 9.596], [7.112, 9.356, 7.501], [8.732, 4.411, 6.296], [4.313, 8.902, 7.68], [8.168, 8.371, 5.268], [0.914, 1.66, 9.37], [1.434, 9.61, 12.049], [0.037, 8.073, 9.737], [4.19, 2.051, 7.82], [7.878, 3.098, 5.803], [2.281, 10.041, 20.323], [5.834, 8.186, 19.281], [0.432, 5.867, 20.921], [0.143, 2.329, 16.767], [0.705, 4.226, 24.731], [4.203, 10.49, 21.102], [4.207, 4.227, 24.731], [0.706, 9.476, 24.732], [9.458, 1.817, 22.722], [0.587, 0.637, 21.037], [2.59, 5.308, 19.307], [7.706, 9.474, 24.731], [9.673, 4.225, 15.911], [4.33, 5.52, 15.907], [6.138, 6.62, 20.476], [4.208, 9.475, 24.731], [2.388, 6.84, 20.594], [5.957, 9.792, 22.912], [5.955, 1.819, 22.722], [9.458, 9.792, 22.911], [9.373, 0.919, 18.505], [5.859, 4.396, 16.327], [2.201, 1.504, 17.041], [2.456, 8.325, 24.302], [4.203, 7.035, 24.669], [0.933, 4.526, 14.889], [9.458, 3.075, 24.304], [8.979, 3.306, 19.905], [4.207, 5.66, 23.201], [7.709, 4.226, 24.732], [7.709, 7.033, 24.672], [4.208, 1.785, 24.678], [9.36, 1.504, 20.53], [2.456, 4.544, 22.913], [0.823, 8.516, 20.787], [10.369, 8.756, 17.113], [9.458, 4.539, 22.909], [5.957, 3.075, 24.305], [9.458, 8.324, 24.303], [8.295, 2.517, 16.8], [0.707, 7.033, 24.676], [4.208, 0.413, 23.206], [2.451, 7.071, 22.718], [9.69, 6.208, 15.426], [0.708, 1.784, 24.677], [4.267, 6.14, 21.125], [5.403, 8.627, 17.152], [6.867, 3.912, 17.857], [2.459, 1.822, 22.723], [7.054, 7.917, 16.611], [9.407, 7.876, 20.881], [2.457, 3.077, 24.306], [7.646, 0.594, 20.949], [7.526, 8.531, 21.016], [9.546, 5.153, 19.583], [5.958, 4.542, 22.913], [5.958, 7.068, 22.72], [6.025, 9.882, 20.463], [8.053, 5.905, 21.021], [0.506, 4.832, 18.039], [9.266, 7.125, 19.054], [7.708, 0.41, 23.204], [0.706, 5.662, 23.202], [8.578, 5.019, 17.555], [3.12, 8.356, 19.711], [7.707, 1.783, 24.674], [0.708, 0.412, 23.205], [3.524, 8.295, 12.899], [7.709, 5.659, 23.202], [9.46, 7.068, 22.72], [5.957, 8.325, 24.301], [2.458, 9.796, 22.914], [10.34, 8.947, 14.607], [4.265, 9.058, 15.299], [3.408, 4.52, 14.335], [5.482, 1.0, 17.566], [2.105, 0.293, 18.573], [6.19, 2.075, 18.4], [5.109, 10.394, 18.621], [1.773, 3.557, 12.849], [0.066, 9.666, 15.915], [2.453, 7.305, 14.917], [9.377, 1.484, 17.092], [3.779, 7.929, 14.4], [8.876, 7.289, 17.002], [4.834, 6.816, 14.397], [6.23, 5.129, 19.205], [2.747, 4.678, 16.902], [8.623, 3.654, 14.356], [9.357, 0.296, 16.059], [2.146, 3.705, 14.353], [6.274, 0.198, 16.571], [0.571, 7.001, 14.074], [4.203, 1.582, 16.962], [2.089, 2.961, 18.53], [2.015, 4.449, 18.208], [1.354, 10.453, 15.97], [4.364, 6.987, 17.185]]}, "structure_after_r2SCAN": {"cell_angstrom": [10.5, 10.5, 30.0], "elements": "Si O Si O O O O O O Si O O O O Si Si O Si O Si O O O O Si O Si Si O O Si O O Si Si Si O O O Si O Si O O O Si Si Si Si O O O O O O O O O O O Si Si O O Si O O Si O O O O Hf O O O O O O O O O O O Hf Hf Hf O Hf O O O O O Hf Hf O O Hf O Hf O O O Hf O O O O Hf Hf O O Hf O O O O Hf Hf O O Hf Hf O O Hf O O Hf O O O Hf Hf O O O Hf O Hf O Hf O O O O P O O O O P O P P In O O O O O P O In O O P O O", "tags": "11101010110010101110000110000110000010011010110111100110111000100001110011112122211211121222111221212222121122212221211121121112211112211221222211111111111111111111111111", "positions_angstrom": [[5.468, 10.147, 11.069], [0.004, 0.597, 10.219], [2.883, 9.263, 11.624], [9.895, 1.526, 6.196], [6.88, 2.775, 12.327], [2.95, 8.216, 5.474], [3.97, 10.473, 11.606], [3.954, 6.67, 8.899], [9.578, 3.34, 11.849], [0.114, 0.081, 11.77], [7.539, 0.433, 5.428], [5.524, 9.154, 5.399], [0.894, 6.893, 12.034], [8.316, 4.594, 7.84], [7.955, 9.242, 11.491], [4.426, 3.384, 8.722], [2.167, 2.438, 14.951], [7.203, 4.51, 8.974], [1.446, 2.577, 10.573], [0.412, 2.685, 6.739], [1.203, 8.597, 7.386], [1.874, 0.763, 8.364], [1.94, 2.366, 6.323], [7.12, 5.867, 9.857], [8.146, 6.145, 11.074], [10.326, 4.081, 6.174], [7.068, 9.426, 5.87], [8.041, 10.284, 8.469], [0.317, 2.795, 8.368], [5.355, 8.89, 10.019], [0.583, 2.763, 11.94], [9.375, 7.399, 7.42], [2.1, 6.208, 6.969], [9.219, 7.242, 5.802], [4.06, 9.236, 6.129], [2.875, 1.327, 7.174], [0.397, 1.357, 12.715], [3.12, 4.274, 8.394], [8.546, 5.795, 5.477], [8.216, 3.683, 12.705], [6.551, 9.674, 12.184], [1.636, 7.568, 6.196], [8.088, 7.656, 11.591], [5.764, 4.244, 8.369], [7.44, 3.238, 9.949], [6.243, 2.564, 10.825], [8.265, 1.59, 6.305], [4.133, 8.262, 9.152], [0.441, 6.687, 10.51], [4.768, 3.128, 10.329], [7.877, 9.81, 9.978], [0.289, 7.352, 5.269], [3.415, 0.221, 6.13], [9.603, 5.779, 10.494], [2.862, 8.625, 10.132], [9.588, 9.929, 8.133], [7.827, 5.215, 12.351], [6.052, 1.01, 10.449], [9.23, 9.907, 12.19], [7.849, 1.303, 7.884], [10.303, 8.498, 8.183], [2.657, 5.803, 8.443], [1.523, 5.94, 9.575], [7.112, 9.356, 7.501], [8.732, 4.411, 6.296], [4.313, 8.902, 7.68], [8.168, 8.371, 5.268], [0.902, 1.65, 9.354], [1.394, 9.646, 12.007], [0.025, 8.077, 9.733], [4.19, 2.051, 7.82], [7.878, 3.098, 5.803], [2.131, 10.035, 20.155], [5.651, 8.19, 19.168], [0.29, 5.86, 20.765], [0.05, 2.315, 16.64], [0.553, 4.211, 24.556], [4.048, 10.468, 20.936], [4.055, 4.212, 24.556], [0.554, 9.461, 24.556], [9.306, 1.802, 22.546], [0.43, 0.629, 20.862], [2.438, 5.314, 19.159], [7.555, 9.46, 24.555], [9.611, 4.241, 15.837], [4.259, 5.541, 15.763], [5.983, 6.605, 20.316], [4.056, 9.46, 24.556], [2.237, 6.851, 20.424], [5.805, 9.777, 22.736], [5.803, 1.804, 22.547], [9.306, 9.777, 22.735], [9.253, 0.898, 18.343], [5.786, 4.405, 16.162], [2.106, 1.513, 16.885], [2.304, 8.31, 24.127], [4.051, 7.02, 24.494], [0.888, 4.602, 14.838], [9.306, 3.06, 24.129], [8.837, 3.309, 19.728], [4.055, 5.645, 23.026], [7.557, 4.211, 24.557], [7.557, 7.018, 24.496], [4.056, 1.77, 24.503], [9.214, 1.51, 20.357], [2.304, 4.529, 22.738], [0.686, 8.511, 20.653], [10.281, 8.786, 16.997], [9.306, 4.524, 22.734], [5.805, 3.06, 24.13], [9.306, 8.309, 24.127], [8.195, 2.52, 16.67], [0.555, 7.018, 24.5], [4.056, 0.398, 23.03], [2.299, 7.056, 22.542], [9.583, 6.219, 15.314], [0.556, 1.77, 24.502], [4.111, 6.145, 20.954], [5.287, 8.648, 17.045], [6.753, 3.921, 17.709], [2.307, 1.808, 22.548], [6.948, 7.954, 16.535], [9.265, 7.896, 20.731], [2.305, 3.062, 24.131], [7.51, 0.59, 20.776], [7.384, 8.526, 20.86], [9.418, 5.164, 19.431], [5.806, 4.528, 22.738], [5.806, 7.053, 22.544], [5.882, 9.883, 20.323], [7.915, 5.897, 20.846], [0.398, 4.822, 17.853], [9.148, 7.135, 18.905], [7.556, 0.395, 23.029], [0.554, 5.647, 23.026], [8.458, 5.036, 17.427], [2.942, 8.357, 19.503], [7.555, 1.768, 24.498], [0.556, 0.397, 23.03], [3.478, 8.31, 12.809], [7.557, 5.644, 23.027], [9.308, 7.053, 22.544], [5.805, 8.31, 24.126], [2.306, 9.781, 22.739], [10.271, 8.924, 14.491], [4.176, 9.089, 15.197], [3.344, 4.543, 14.2], [5.388, 1.014, 17.412], [1.984, 0.312, 18.415], [6.067, 2.098, 18.254], [5.015, 10.412, 18.472], [1.641, 3.659, 12.76], [-0.02, 9.672, 15.783], [2.426, 7.285, 14.827], [9.271, 1.479, 16.937], [3.73, 7.944, 14.302], [8.778, 7.323, 16.859], [4.808, 6.856, 14.284], [6.077, 5.131, 19.039], [2.7, 4.671, 16.781], [8.628, 3.623, 14.267], [9.27, 0.302, 15.89], [2.064, 3.761, 14.247], [6.2, 0.23, 16.428], [0.531, 6.968, 14.014], [4.104, 1.578, 16.806], [1.985, 2.964, 18.386], [1.91, 4.446, 18.051], [1.265, 10.462, 15.817], [4.288, 6.989, 17.052]]}, "run_times": ["melt and quench of 2 cells with the learned potential PET-MAD, 64 runs (170 atoms): 2,141 to 4,055 s each on 4 vCPUs (AMD EPYC, Intel Xeon).", "r²SCAN relaxation, 128 runs (170 atoms): 120 to 1,456 s each on 16 vCPUs (AMD EPYC, Intel Xeon).", "HSE06 single point, 4 runs (170 atoms): 403 to 1,291 s each on 16 vCPUs (AMD EPYC, Intel Xeon)."]}